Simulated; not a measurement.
{"formula": "Ba(AsF6)2", "space_group": "P1", "property": "point defect", "of": {"defect": "Mo on As's site", "site": ["As", "1a", 0.4859, 0.5433, 0.2646]}, "method": {"name": "HSE06 supercell at one k-point, with the atoms held where r²SCAN+rVV10 left them after a search in PBEsol, and corrected for its size", "program": "VASP 6.6.1, with our DFT code for the band gap and the permittivities, and pydefect 0.10.1 for the correction"}, "notes": ["Charges from +1 to −1 were calculated, in a supercell of 60 atoms whose images lie 9.8 Å apart. There, at one mean-value k-point, away from Γ, VASP relaxed 13 defect structures with PBEsol, and then, with r²SCAN+rVV10, the best at each charge that the defect held. A relaxation stops, often at its first step in the second functional, once it is predicted to gain under 4 meV more in the first or 8 meV in the second, and that gain is counted. One that runs out of steps may have up to 50 meV left. The size correction (after Kumagai and Oba) uses a static permittivity of 3.8 to 4.9 by axis. Of two sites it is on the one that is lowest at a charge of +1, by 0.03 eV in PBEsol. Its other charges were started only there, and on another site its levels may differ.", "Where Mo has a partly filled d or f shell, its levels are less sure, since its structures and spins come from semilocal functionals, and a hybrid too can misplace such a shell.", "Each charge's spin was chosen at a k-point that splits degenerate levels, and in PBEsol unless another came close there, so a higher one may be the true one. Only the nearest neighbours are listed, so longer bonds may be left out.", "The remaining notes are on the crystal's structure and ground state.", "The gap of a halide in r²SCAN+rVV10 is typically 25 to 35% too narrow, by our tests."], "caution": "Some of these results are doubtful; see the notes after them.", "structure": {"cell": {"a": 4.907, "b": 5.307, "c": 9.556, "alpha": 76.6, "beta": 74.54, "gamma": 62.52}, "sites": [["Ba", "1a", 0, 0, 0], ["As", "1a", 0.4859, 0.5433, 0.2646], ["As", "1a", 0.9002, 0.6747, 0.7371], ["F", "1a", 0.0508, 0.512, 0.9065], ["F", "1a", 0.1001, 0.8836, 0.7138], ["F", "1a", 0.0845, 0.7476, 0.2861], ["F", "1a", 0.2105, 0.407, 0.652], ["F", "1a", 0.4546, 0.4612, 0.0965], ["F", "1a", 0.4509, 0.2412, 0.3538], ["F", "1a", 0.5191, 0.8523, 0.1496], ["F", "1a", 0.5228, 0.6446, 0.4104], ["F", "1a", 0.5892, 0.9331, 0.8489], ["F", "1a", 0.6913, 0.4653, 0.7942], ["F", "1a", 0.7356, 0.8453, 0.5885], ["F", "1a", 0.8889, 0.3548, 0.2093]], "relaxed_in": "r²SCAN+rVV10", "starting_structure": "a guess, made by putting other elements into another crystal's structure, and relaxing or resizing it with learned potentials"}, "values": {"host_band_gap_eV": 8.05, "stable_charges": [1, 0, -1], "transition_levels": [{"charges": "+1/0", "above_valence_band_eV": 3.68, "below_conduction_band_eV": 4.38}, {"charges": "0/-1", "above_valence_band_eV": 6.26, "below_conduction_band_eV": 1.8}]}, "ground_state": {"method": "r²SCAN+rVV10", "program": "our DFT code", "energy_above_hull_meV_per_atom": 0, "magnetic_order": "none"}, "notes_on_the_results": {"notes": ["VASP then ran HSE06 on three of the defect's structures and on the perfect cell, with the atoms held. Those are the states that were stable in r²SCAN or might become so, with any other spin that lay lowest in PBEsol but that neither of the two could hold, and the hybrid hasn't tested any other charge. The valence-band top is the perfect cell's highest level, moved by r²SCAN's step from its k-point to the true top, and the gap of 8.1 eV is HSE06's by our DFT code.", "As the Fermi level rises through the gap, the defect's charge goes from +1 to 0, then −1. (+1/0) lies 3.68 eV above the valence-band top and 4.38 eV below the conduction-band bottom. (0/−1) lies 6.26 eV above the valence-band top and 1.80 eV below the conduction-band bottom.", "Counting from the valence-band top, the study from r²SCAN+rVV10's energies, in the same gap, has (+1/0) at 4.01 eV; (0/−1) at 6.51 eV.", "At a charge of +1, it has 6 F at 1.79 to 1.92 Å, where As had 6 F at 1.68 to 1.82 Å, and lies 0.3 Å off the site. At a charge of 0, with one unpaired electron and 89% of the atoms' spin on one Mo, it has 6 F at 1.82 to 2.00 Å, where As had 6 F at 1.68 to 1.82 Å. At a charge of −1, with two unpaired electrons and 91% of the atoms' spin on one Mo, it has 6 F at 1.86 to 2.06 Å, where As had 6 F at 1.68 to 1.82 Å.", "At a charge of +1, HSE06 leaves a force of 0.9 eV/Å, net of any in the perfect cell, on an atom, so that state might gain up to some tenths of an eV by relaxing.", "In the study in r²SCAN, the last electron at a charge of −1 is bound hardly more deeply, if at all, than one that traps itself in the perfect crystal, which gains 2.01 eV with its self-interaction avoided. So it may belong or pass to the host, and that charge may not be stable. HSE06 often makes so wide a gap too narrow, by a few tenths of an eV or, in the widest, by over 2 eV, so levels may lie further from one edge or both than is given, and one just inside the true gap may be missed."], "on_the_method": {"known_error": "Twenty donors' levels were 0.13 eV from measured ones on average, but the eight deeper than 0.1 eV were 0.3 off and the worst 1.2."}}, "run_times": {"this_property": ["Our DFT code, r²SCAN single point (15 atoms, 60 k-points): 22 s on 4 vCPUs (AMD EPYC).", "Our DFT code, r²SCAN single point (15 atoms, 192 k-points): 12 s on 16 vCPUs (AMD EPYC).", "Our DFT code, r²SCAN single point with band energies, 2 runs (15 atoms, 60 k-points): 9 s (bands at 52 k-points) and 17 s (bands at 176 k-points) on 16 vCPUs (AMD EPYC).", "Our DFT code, HSE06 single point with band energies (15 atoms, 24 k-points, bands at 2 k-points): 84 s on 16 vCPUs (AMD EPYC).", "Our DFT code, r²SCAN single point with band energies (15 atoms, 96 k-points, bands at 4 k-points): 11 s on 16 vCPUs (AMD EPYC).", "Our DFT code, r²SCAN DFPT Γ-point phonons, permittivity and Born charges with their ground state (15 atoms, 60 k-points, further k-points of its own for the field's response): 45 s on 16 vCPUs (AMD EPYC).", "pydefect, finite-size charge corrections, 14 runs: 2 to 3 s each on 4 vCPUs, summing to 30 s.", "Its runs, timed or not, include those on the perfect crystal, and the semilocal search for the defect's structures."]}}